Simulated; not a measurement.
{"formula": "Na3TlRh2O6", "space_group": "C2/m", "property": "refractive index and optical absorption", "method": {"name": "r²SCAN by independent particles, moved to HSE06's gap, without excitons, local fields, phonons or spin–orbit coupling", "program": "dft", "known_error": "In our tests on 54 crystals with direct gaps over 1.2 eV, it missed the refractive index measured below the gap by 3% on average, while Abbe numbers were about a quarter too high, and absorption near the edge was often only half the measured."}, "notes": ["If p, d or f levels of Tl form a band edge, spin–orbit coupling mixes them, which can brighten a weak or forbidden transition, though not one that parity forbids, and can shrink the spread between polarisations.", "If this gap lies between the filled and the empty d levels of Rh, excitations within that shell can absorb light far below it.", "The onsets share the error of HSE06's gap. In our tests on 13 compounds of Ru, Rh or Os without moments, to which it gave under 2.3 eV, HSE06's gap was always wider than the measured one, by 0.35 eV on average.", "The remaining notes are on the crystal's structure and ground state.", "In our tests on compounds of Rh, Ir, Pd, Pt or Au with oxygen or a halogen, the gap in r²SCAN was typically 30 to 50% narrower than HSE06's, which may itself be too wide."], "caution": "Some of these results are doubtful; see the notes after them.", "structure": {"cell": {"a": 5.553, "b": 9.625, "c": 5.558, "beta": 109.6}, "sites": [["Na", "2a", 0, 0, 0], ["Na", "4g", 0, 0.3326, 0], ["Tl", "2d", 0, 0.5, 0.5], ["Rh", "4h", 0, 0.1668, 0.5], ["O", "4i", 0.2106, 0, 0.7093], ["O", "8j", 0.2485, 0.3202, 0.7065]], "relaxed_in": "r²SCAN", "starting_structure": "a calculated one from the Alexandria database"}, "values": {"refractive_index_at_long_wavelengths": 2.33, "electronic_permittivity": 5.41, "refractive_index_at_589_nm": 2.48, "refractive_index_at_589_nm_by_polarisation": {"perpendicular to the ab plane": 2.13, "along a": 2.63, "along b": 2.64}, "birefringence_at_long_wavelengths": 0.388, "birefringence_at_589_nm": 0.503, "abbe_number": 9.9, "onset_of_direct_absorption_at_1_per_μm_eV": 3.09, "onset_above_band_gap_eV": 0.39, "onset_of_direct_absorption_at_10_per_μm_eV": 3.28, "direct_absorption_at_589_nm_per_μm": 0, "efficiency_of_an_ideal_solar_cell_0.5_μm_thick_by_direct_absorption_percent": 3.0}, "ground_state": {"method": "r²SCAN", "program": "dft", "energy_above_hull_meV_per_atom": 16, "magnetic_order": "none"}, "notes_on_the_results": {"notes": ["Every transition is moved up by 1.23 eV, which makes the least direct gap 3.08 eV, as in HSE06. The band gap in HSE06 is 2.70 eV, and without phonons nothing is absorbed between the two.", "The transition across r²SCAN's least direct gap, at Γ, is weak: its Kane energy 2|p|²/m is 0.91 eV, as a mean over polarisations. That is summed over the 2 transitions within about 0.03 eV of the lowest. The first transition at that point whose mean Kane energy is 1 eV or more lies 1.84 eV higher.", "Some polarisation reaches 1 per μm at 3.08 eV, and at 3.19 eV all of them do, a spread of 0.10 eV. The first polarisation lies along a and the last nearly perpendicular to the ab plane, 85° apart.", "Up to 10 eV, the mean ε₂, smoothed by 0.1 eV, has peaks of 5.5 at 3.6 eV, 6.8 at 4.4 eV, 9.3 at 6.5 eV and 2.5 at 9.0 eV.", "Sunlight (AM1.5G) offers 4.0 mA/cm² above the band gap of 2.70 eV, of which a film 500 nm thick on a mirror, with no reflection at its front, absorbs 1.4 by direct transitions. With only the radiative loss of a perfect absorber with that gap, a film's efficiency would be 3.0%. With so indirect a gap a real film also absorbs with a phonon's help, as silicon does, and could be far more efficient.", "Spin–orbit coupling, which is left out, narrows the least direct gap by 0.05 eV, and may move the onsets by as much."]}, "run_times": {"this_property": ["HSE06 single point with band energies (12 atoms, 4×4×4 k-mesh, bands at 3 k-points): 22 s on 16 vCPUs (Intel Xeon).", "r²SCAN single point with independent-particle optics (12 atoms, 5×5×5 k-mesh, 98 bands, k·p interpolation between the k-points): 1.8 min on 4 vCPUs (Intel Xeon).", "r²SCAN single point with independent-particle optics (12 atoms, 5×5×5 k-mesh, 1 k-point for the optics, 27 empty bands): 21 s on 4 vCPUs (Intel Xeon).", "Together these used 15 vCPU-minutes."]}}